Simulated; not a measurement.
{"formula": "Ta3Ir", "space_group": "Pm-3n", "property": "electric field gradients and quadrupole couplings", "method": {"name": "r²SCAN", "program": "dft", "known_error": "In our tests on 74 crystals, 83 quadrupole couplings of various elements lay typically 10% from the measured ones, and within 25% four times in five, though small ones can be far off."}, "notes": ["The gradients are for atoms at rest. Vzz is the tensor's principal value of largest size. A coupling is the size of eQVzz/h, for the isotope's tabulated quadrupole moment Q (Stone, IAEA, INDC(NDS)-0833, 2021).", "Spin–orbit coupling is left out, which can move the gradients at and beside Ta and Ir. In our tests it moved some heavy elements' by next to nothing, and Bi's in Bi₂Se₃ by over half."], "structure": {"cell": {"a": 5.14}, "sites": [["Ta", "6c", 0.25, 0, 0.5], ["Ir", "2a", 0, 0, 0]], "relaxed_in": "r²SCAN", "starting_structure": "a calculated one from the Alexandria database"}, "values": {"sites": {"Ta": {"Vzz_1e21_V_per_m2": 14.0, "asymmetry": 0.0, "Vzz_axis": "along ⟨100⟩ (towards a neighbouring Ta)", "isotope": "181Ta", "quadrupole_coupling_size_MHz": 1072, "highest_NQR_line_MHz": 230}, "Ir": {"Vzz_1e21_V_per_m2": 0.0}}}, "ground_state": {"method": "r²SCAN", "program": "dft", "energy_above_hull_meV_per_atom": 0, "magnetic_order": "none"}, "notes_on_the_results": {"notes": ["Among the atoms of Ta, Vzz lies along 3 different directions.", "By Löwdin's projections, Ta's d orbitals hold 4.11 electrons, and dxy + dx²−y² − (dxz + dyz)/2 − dz² is −0.38, with z along the axis of Vzz. These counts move charge from anions to cations, so they compare only between sites with like neighbours, and to about 0.03 electron. A positive imbalance makes Vzz more positive, but uneven p orbitals, which aren't counted, often outweigh it."]}, "run_times": {"this_property": ["r²SCAN single point with electric field gradients, 2 runs (8 atoms): 9 s (1,372 k-points) and 11 s (2,916 k-points) on 4 vCPUs (AMD EPYC).", "r²SCAN single point (8 atoms, 686 k-points): 9 s on 4 vCPUs (AMD EPYC).", "Together these used 1.9 vCPU-minutes."]}}